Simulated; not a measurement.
{"formula": "SrBiF7", "space_group": "P2_1/m", "property": "Seebeck coefficient against doping and temperature", "of": {"carriers": "holes"}, "method": {"name": "Boltzmann equation at a constant relaxation time, on r²SCAN's bands with spin–orbit coupling", "program": "The DFT code and BoltzTraP2 26.3.1", "known_error": "In our only tests with gaps over 1 eV in r²SCAN, on three oxides and TiCoSb, whose gaps reach 2.2 eV, it fell short of all 14 measured coefficients, typically by a third."}, "notes": ["BoltzTraP2 interpolated the bands from 100 k-points that symmetry leaves distinct, and misses further points near the edges by about 1 meV.", "Each mass is that of one parabolic band with as many holes and the same conductivity or Seebeck coefficient.", "The values without an axis are for grains of all orientations side by side. In so low a symmetry the axes are the conductivity's principal ones, which are found anew at each doping and temperature.", "While one sign of carrier conducts, the coefficient depends on how the relaxation time changes with energy, and not on its length. The second set of values has scattering in proportion to the density of states, which in doped crystals missed measurements by more, nearly always falling short, and sometimes had the wrong sign.", "Doping only moves the Fermi level in the static crystal's bands, which is crude at 10²¹ per cm³. Phonon drag and polarons are left out, and whether the crystal can be so doped or so heated isn't calculated.", "The remaining notes are on the crystal's structure and ground state.", "The gap of a halide in r²SCAN is typically 25 to 35% too narrow, by our tests."], "caution": "Some of these results are doubtful; see the notes after them.", "values": {"net_doping_per_cm3": [1e+18, 1e+19, 1e+20, 1e+21], "seebeck_coefficient_microvolt_per_K": {"300 K": [703, 505, 310, 139], "600 K": [813, 615, 417, 227], "900 K": [866, 667, 469, 274]}, "seebeck_coefficient_with_scattering_by_density_of_states_microvolt_per_K": {"300 K": [630, 432, 237, 60], "600 K": [735, 537, 339, 147], "900 K": [798, 600, 401, 206]}, "seebeck_coefficient_by_axis_microvolt_per_K": {"best conducting": {"300 K": [700, 502, 307, 132], "600 K": [803, 604, 407, 215], "900 K": [856, 658, 460, 264]}, "second": {"300 K": [695, 497, 302, 136], "600 K": [832, 633, 436, 250], "900 K": [884, 685, 487, 291]}, "third": {"300 K": [731, 533, 339, 169], "600 K": [815, 617, 419, 221], "900 K": [861, 663, 464, 269]}}, "conductivity_over_relaxation_time_1e18_per_ohm_m_s": {"300 K": [0.005, 0.05, 0.49, 4.0], "600 K": [0.0027, 0.027, 0.27, 2.4], "900 K": [0.0017, 0.017, 0.17, 1.6]}, "conductivity_over_relaxation_time_by_axis_1e18_per_ohm_m_s": {"best conducting": {"300 K": [0.0088, 0.087, 0.85, 6.8], "600 K": [0.0044, 0.044, 0.43, 3.8], "900 K": [0.0027, 0.027, 0.26, 2.5]}, "second": {"300 K": [0.0042, 0.042, 0.41, 3.2], "600 K": [0.0023, 0.023, 0.23, 2.1], "900 K": [0.0016, 0.016, 0.16, 1.5]}, "third": {"300 K": [0.0021, 0.021, 0.21, 1.9], "600 K": [0.0014, 0.014, 0.13, 1.2], "900 K": [0.00085, 0.0085, 0.084, 0.79]}}, "fermi_level_below_the_valence_band_top_eV": {"300 K": [-0.15, -0.09, -0.03, 0.05], "600 K": [-0.38, -0.26, -0.14, -0.01], "900 K": [-0.63, -0.45, -0.28, -0.09]}, "conductivity_mass_in_electron_masses": {"300 K": [5.6, 5.6, 5.7, 7.1], "600 K": [10, 10, 11, 12], "900 K": [17, 17, 17, 18]}, "seebeck_mass_in_electron_masses": {"300 K": [5.1, 5.1, 5.1, 5.5], "600 K": [5.9, 5.9, 6.0, 6.0], "900 K": [6.0, 6.0, 6.0, 5.9]}, "highest_power_factor_over_relaxation_time_1e10_W_per_m_K2_s": {"300 K": 7.7, "600 K": 12, "900 K": 12}, "doping_at_that_power_factor_per_cm3": {"300 K": 7e+20, "600 K": 1e+21, "900 K": 1e+21}, "seebeck_coefficient_at_that_power_factor_microvolt_per_K": {"300 K": 158, "600 K": 227, "900 K": 274}, "gap_of_these_bands_eV": 2.86}, "structure": {"cell": {"a": 4.922, "b": 7.392, "c": 6.813, "beta": 94.42}, "sites": [["Sr", "2e", 0.0373, 0.25, 0.3135], ["Bi", "2e", 0.4637, 0.25, 0.7824], ["F", "2e", 0.1445, 0.25, 0.9541], ["F", "2e", 0.5956, 0.25, 0.5014], ["F", "2e", 0.6415, 0.25, 0.068], ["F", "4f", 0.1884, 0.0728, 0.6334], ["F", "4f", 0.3121, 0.5202, 0.2051]], "relaxed_in": "r²SCAN", "starting_structure": "a guess, made by putting other elements into another crystal's structure, and relaxing or resizing it with learned potentials"}, "ground_state": {"method": "r²SCAN", "program": "dft", "energy_above_hull_meV_per_atom": 0, "magnetic_order": "none"}, "notes_on_the_results": {"notes": ["The holes are so heavy that they may hop rather than move in bands, which the calculation assumes.", "The bands have a gap of 2.86 eV, against a gap of 2.82 eV without spin–orbit coupling.", "Within 0.3 eV of their top, the valence bands have maxima at Γ (one valley), at Γ (one valley, 0.12 eV lower), at a point near k = (0, 0.27, 0.5) (2 valleys, 0.15 eV lower), at the zone-boundary point k = (0, 0, 0.5) (one valley, 0.18 eV lower) and further off at other points. Here k is in the reciprocal axes of the conventional cell. Valleys with a barrier of under 15 meV between them count as one.", "The highest power factor is sought among the dopings of 10¹⁷ to 10²¹ per cm³ that give the coefficient the carriers' own sign, and leave the Fermi level within 0.5 eV of the gap. At 600 and 900 K it is still rising at one of those limits."]}, "run_times": {"this_property": ["r²SCAN+SOC single point with band energies, 2 runs (18 atoms, 45 k-points): 25 s (bands at 58 k-points) and 44 s (bands at 66 k-points) on 16 vCPUs (AMD EPYC).", "BoltzTraP2, band interpolation and Boltzmann transport (18 atoms, 20 bands, 100 irreducible k-points): 5 s on 4 vCPUs (Intel Xeon).", "BoltzTraP2, band interpolation and search for valleys (18 atoms, 20 bands, 100 irreducible k-points): 2 s on 4 vCPUs (Intel Xeon).", "Together these used 19 vCPU-minutes."]}}